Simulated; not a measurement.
{"formula": "SrRu2O6", "space_group": "P-31m", "property": "core-level shift in X-ray photoemission", "of": {"line": "O 1s", "reference": "IrO₂, in space group 136"}, "method": {"name": "r²SCAN without spin–orbit coupling, with a core electron taken out of one atom in a supercell of 54 atoms, and the valence electrons relaxed (ΔSCF). Our own script subtracts the reference crystal's result", "program": "VASP 6.6.1, with our DFT code and pydefect 0.10.1 for a charged supercell's images", "known_error": "Our only tests on magnets were ten lines of Fe, Co, Ni, NiO, Co₃Sn₂S₂, CuBi₂O₄ and VN (to which r²SCAN gives moments), of which divalent Cu's lay 1.5 eV below the measured one, and the others from 0.7 below to 0.4 above, while in ionic oxides without moments most lines were about 1 eV too high."}, "notes": ["The spins were started in the crystal's antiferromagnetic order. The reference, IrO₂, is calculated with no moments allowed, so any shift includes what the moments themselves do.", "The hole leaves the supercell charged. The screening part includes a correction of +0.25 eV for its periodic images, with the electrons' permittivity of 4.0 to 10.1 that our DFT code gives in PBEsol+U.", "Counted from the valence band's top, as the known error's measurements of such crystals are too, a shift tells as much of that top as of the atom's charge. Counted from the Fermi level, as most spectra are, the line would lie higher by up to that top's real distance from the conduction band. The top is r²SCAN's, whose error differs between kinds of state, so a small shift between two crystals with unlike tops may be the functional's.", "A positive shift is a higher binding energy than the reference's. The initial-state part is from the level's depth in the ground state, and the screening part is positive where the hole is screened less well than in the reference. Satellites, vibrations and surfaces are left out.", "The level's depth is from the crystal's own cell, and the screening part from two runs of the supercell with the same settings, with the hole and without. There the hole's atom is a species of its own, and the others may have softer PAW files.", "The reference was calculated at its measured structure.", "The remaining notes are on the crystal's structure and ground state.", "r²SCAN can choose the wrong magnetic order, or give one to a crystal that really has none."], "caution": "The crystal's structure or ground state is in some doubt; see the notes after the results.", "values": {"binding_energy_from_the_valence_band_top_eV": 528.59, "binding_energy_shift_eV": -1.41, "initial_state_part_eV": -1.83, "screening_part_eV": 0.42, "counted_from": "the valence band's top", "reference_counted_from": "the Fermi level"}, "structure": {"cell": {"a": 5.216, "c": 5.255}, "sites": [["Sr", "1a", 0, 0, 0], ["Ru", "2d", "1/3", "2/3", 0.5], ["O", "6k", 0.379, 0, 0.2999]], "relaxed_in": "r²SCAN", "starting_structure": "a calculated one from the Materials Project"}, "ground_state": {"method": "r²SCAN", "program": "our DFT code", "energy_above_hull_meV_per_atom": 0, "magnetic_order": "antiferromagnetic"}, "notes_on_the_results": {"notes": ["The remaining notes are on the crystal's structure and ground state.", "Without a U, the gap in r²SCAN of a compound with moments on an open d shell can be several times too narrow.", "The ground state leaves out spin–orbit coupling, which is strong on Ru, and can change or remove the moments, and with them the order and any gap."]}, "run_times": {"this_property": ["Our DFT code, PBEsol+U DFPT permittivity and Born charges with their ground state (18 atoms, 196 k-points, 256-point k-mesh for the field's response in a reduced basis, spin-polarised): 3.5 min on 16 vCPUs (AMD EPYC).", "pydefect, image-charge correction: 2 s on 4 vCPUs (Intel Xeon).", "Its runs, timed or not, include those on its reference."]}}